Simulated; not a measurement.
{"formula": "PrB6", "space_group": "Pm-3m", "property": "relaxed structure and ground state", "method": {"name": "optB88-vdW", "program": "VASP 6.6.1", "in_general": "The crystal is relaxed with density functional theory in VASP, a plane-wave PAW code, using optB88-vdW, a nonlocal van der Waals functional, with spin. DFT starts from a learned potential's guess (PET-MAD or PET-OMat) where that lies near the starting structure, and from the starting structure too where the guess goes far. A few collinear magnetic orders are tried wherever a moment survives, and the relaxation keeps the starting symmetry unless such an order lowers it. All this is at 0 K, for perfectly ordered crystals, without zero-point energy, spin–orbit coupling or a Hubbard U. VASP gives the energies, forces and stresses, and our own optimiser moves the atoms and the cell, with the stress corrected for the finite cutoff.", "caveats": ["Holding 4f in the core can leave false steps in formation energy against La and Lu, which keep it in the valence. We haven't measured them in optB88-vdW. A frozen 4f shell overstates the lanthanides' contraction. In our r²SCAN tests against measured cells, insulators' volumes were typically 2% too large with Pr or Nd and 1 to 2% too small with Dy to Tm, against 0.5% too large with Y, La or Lu.", "Our PAW files hold the 4f electrons of Pr in the core, as those of a trivalent ion, so its 4f moments and levels are left out unless a method treats that shell by name."]}, "notes": ["Pr is calculated as trivalent, with its 4f electrons held in the core, so their moment and levels are left out.", "Holding 4f in the core can leave false steps in formation energy against La and Lu, which keep it in the valence. We haven't measured them in optB88-vdW. A frozen 4f shell overstates the lanthanides' contraction. In our r²SCAN tests against measured cells, insulators' volumes were typically 2% too large with Pr or Nd and 1 to 2% too small with Dy to Tm, against 0.5% too large with Y, La or Lu."], "values": {"volume_Å3_per_atom": 10.16, "density_g_per_cm3": 4.8, "formation_energy_eV_per_atom": -0.502, "band_gap_eV": 0.0, "magnetic_order_without_4f_moments": "none"}, "structure": {"cell": {"a": 4.144}, "sites": [["Pr", "1a", 0, 0, 0], ["B", "6f", 0.1996, 0.5, 0.5]], "relaxed_in": "optB88-vdW", "starting_structure": "a measured one from the Crystallography Open Database", "before_relaxation": {"space_group": "Pm-3m", "cell": {"a": 4.121}, "sites": [["Pr", "1a", 0, 0, 0], ["B", "6f", 0.207, 0.5, 0.5]]}}, "measured": ["Measured at an unlisted temperature: a = 4.121 Å (Wyckoff, The Structure of Crystals, supplement to the second edition, 1935; COD 5910067). Cells that old were often given in kX units, and so may be 0.2% too short. The relaxed volume is 1.7% larger. In the measured cell, the relaxed fractional coordinates put every atom within 0.03 Å of its measured place."], "notes_on_the_results": {"notes": ["Relaxed PrB₆: space group Pm-3m, 7 atoms in the primitive cell, 10.16 Å³ per atom, 4.80 g/cm³", "Neighbours: Pr has 24 B at 3.04 Å. B has 5 B (1 at 1.65 and 4 at 1.76 Å) and 4 Pr at 3.04 Å.", "Formation energy: −0.502 eV per atom, from double hcp Pr (space group P6_3/mmc) and α-rhombohedral B (space group R-3m).", "Magnetism: no moments survive from a start with parallel spins. Pr's 4f moment is left out, since its 4f electrons are held in the core.", "Band gap (optB88-vdW): none, so it is a metal. The density of states at the Fermi level, averaged over about 0.1 eV, is 0.11 per eV per atom."]}, "run_times": {"this_calculation": ["VASP, optB88-vdW single point, 2 runs (7 atoms): 12 s (54 k-points, spin-polarised, light settings) and 19 s (686 k-points) on 16 vCPUs (Intel Xeon).", "The learned potential PET-OMat, finite-difference Hessian to precondition DFT's relaxation (7 atoms): 12 s on 4 vCPUs (AMD EPYC).", "VASP, optB88-vdW relaxation (7 atoms, 256 k-points, 3 steps): 26 s on 16 vCPUs (AMD EPYC).", "VASP, optB88-vdW single point with band energies (7 atoms, 686 k-points, bands at 78 k-points): 27 s on 16 vCPUs (AMD EPYC).", "Together these used 23 vCPU-minutes."]}}